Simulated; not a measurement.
{"formula": "BaZnGaF7", "space_group": "P2_1/c", "property": "point defect", "of": {"defect": "Ba on Zn's site"}, "method": {"name": "r²SCAN supercell at one k-point, searched from several starting structures in PBEsol, corrected for its size, and set against HSE06's band edges", "program": "VASP 6.6.1, with our DFT code for the band edges and the permittivity, and pydefect 0.10.1 for the correction"}, "notes": ["Charges from +2 to −2 were calculated, in a supercell of 80 atoms whose images lie 10.1 Å apart. There, at one mean-value k-point, away from Γ, VASP relaxed 15 defect structures with PBEsol, and then, with r²SCAN, the best at each charge that the defect held. A relaxation stops, often at its first step in the second functional, once it is predicted to gain under 4 meV more in the first or 8 meV in the second, and that gain is counted. One that runs out of steps may have up to 50 meV left. The size correction (after Kumagai and Oba) uses a static permittivity of 8.1 to 10.3 by axis.", "An electron that might trap itself beside it wasn't sought. Only the nearest neighbours are listed, so longer bonds may be left out.", "The remaining notes are on the crystal's structure and ground state.", "The gap of a halide in r²SCAN is typically 25 to 35% too narrow, by our tests."], "caution": "Some of these results are doubtful; see the notes after them.", "structure": {"cell": {"a": 5.381, "b": 10.792, "c": 9.053, "beta": 94.91}, "sites": [["Ba", "4e", 0.2221, 0.1682, 0.0406], ["Zn", "4e", 0.1825, 0.5631, 0.1145], ["Ga", "4e", 0.31, 0.6204, 0.7388], ["F", "4e", 0.0152, 0.5209, 0.7254], ["F", "4e", 0.1106, 0.7329, 0.2096], ["F", "4e", 0.1509, 0.095, 0.5018], ["F", "4e", 0.2886, 0.5919, 0.5304], ["F", "4e", 0.3327, 0.6511, 0.9431], ["F", "4e", 0.4007, 0.2112, 0.7798], ["F", "4e", 0.4997, 0.5294, 0.2376]], "relaxed_in": "r²SCAN", "starting_structure": "a measured one from the Crystallography Open Database"}, "values": {"stable_charges": null, "transition_levels": null, "formation_energy_with_fermi_level_at_valence_band_top_eV": null, "formation_energy_with_fermi_level_in_mid_gap_eV": null}, "ground_state": {"method": "r²SCAN", "program": "our DFT code", "energy_above_hull_meV_per_atom": 0, "magnetic_order": "none"}, "notes_on_the_results": {"notes": ["The band edges are HSE06's, by our DFT code, 7.4 eV apart. Aligned by the mean electrostatic potential, HSE06's valence-band top lies 1.32 eV below r²SCAN's, and its conduction-band bottom 0.46 eV above r²SCAN's, whose gap is 5.62 eV with the supercell's settings. Unless it is said below, a deep level stays put while those edges move, so its depth changes by that edge's shift.", "The defect's levels aren't settled, since at a charge of +2 a run didn't finish or didn't settle.", "The study goes on without counting those runs of the defect, so none of the numbers below is settled. That leaves no calculated state at a charge of +2, though one there may be stable. It may lie far lower, so any formation energy below may be far too high, and any charge beyond those that were calculated is a guess. As the Fermi level rises through the gap, the defect's charge goes from +1 to 0. (+1/0) lies 1.81 eV above the valence-band top and 5.59 eV below the conduction-band bottom: its hole traps itself on a single Zn (one with 6 F neighbours). That comes from the closed shell's own orbital, counted from the band edge, which avoids the self-interaction that spreads such a carrier. This level moves with that edge, so HSE06's shift is no part of its depth. This study doesn't try the perfect crystal, which may trap a hole as deeply by itself.", "At a charge of 0, it has 8 F at 2.45 to 2.85 Å, where Zn had 6 F at 1.99 to 2.08 Å, and lies 0.7 Å off the site, and 2 F atoms have moved 0.8 to 1.0 Å away from the defect's site. At a charge of +1 the defect has the trapped hole. 58% of its orbital is on one Zn, with 39% in all on four F nearby. The Zn's 6 bonds to F, of 1.96 to 2.23 Å, shorten by between 0.03 and 0.20 Å.", "Formation energy, not settled: 1.91 eV with the Fermi level in mid-gap (0.10 eV at the valence-band top and 1.91 eV at the conduction-band bottom), under the conditions of growth that favour the defect most, with chemical potentials, counted from the elements at 0 K, of −4.92 eV for Ba and 0.00 eV for Zn, in equilibrium with solid BaGaF₅ from the Materials Project and solid Ba₂Zn₇F₁₈ from the Materials Project. Under the conditions that favour it least, it costs 0.43 eV more.", "At a charge of +1 the defect can capture an electron from the conduction-band bottom, which frees 5.59 eV. Its luminescence isn't settled, since its levels aren't, so these numbers are only for information. The atoms then move, by 3.0 amu^½ Å in mass-weighted distance, and give 1.64 eV to phonons, so the emission peaks at 3.96 eV. Of that relaxation, 0.57 eV is the correction for the cell's size, mostly for the ions' polarisation beyond it. The motion and its forces are only those within the cell. By the forces that set off that motion, the phonons' mean energy is 64 meV, and so the Huang–Rhys factor is 26. That makes the band 0.76 eV wide at half its height in the cold, and 0.83 eV at 300 K. The two states' parabolas cross 2.4 eV up, which is the classical barrier to capture without light. Any error in HSE06's gap passes into these energies.", "At a charge of +2 at least one starting structure didn't settle, or rearranged the whole cell, and is left out."], "on_the_method": {"known_error": "This sort of defect wasn't checked systematically, but donors' levels deeper than 0.1 eV were 0.4 eV from measured ones on average, and anion vacancies' 0.6 eV; formation energies were 0.5 eV off for Schottky and Frenkel pairs, nearly all in halides, and a like calculation of neutral oxygen vacancies was 0.8 eV off."}}, "run_times": {"this_property": ["Our DFT code, r²SCAN single point (40 atoms, 24 k-points): 7 s on 16 vCPUs (AMD EPYC 9R45).", "Our DFT code, HSE06 single point with band energies (40 atoms, 12 k-points, bands at 1 k-point): 6.2 min on 16 vCPUs (Intel Xeon).", "Our DFT code, r²SCAN single point with band energies (40 atoms, 40 k-points, bands at 4 k-points): 14 s on 16 vCPUs (AMD EPYC).", "Our DFT code, r²SCAN DFPT Γ-point phonons, permittivity and Born charges with their ground state (40 atoms, 24 k-points, further k-points of its own for the field's response): 2.0 min on 16 vCPUs (AMD EPYC).", "pydefect, finite-size charge corrections, 20 runs: 2 to 3 s each on 4 vCPUs, summing to 47 s.", "Its runs, timed or not, include those on the perfect crystal, and any on an element, but not those behind its hull of competing phases."]}}